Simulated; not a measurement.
{"formula": "CaY3Pd4", "space_group": "P4/mmm", "property": "electric field gradients and quadrupole couplings", "method": {"name": "r²SCAN", "program": "dft", "known_error": "In our tests on 74 crystals, 83 quadrupole couplings of various elements lay typically 10% from the measured ones, and within 25% four times in five, though small ones can be far off."}, "notes": ["The gradients are for atoms at rest. Vzz is the tensor's principal value of largest size. A coupling is the size of eQVzz/h, for the isotope's tabulated quadrupole moment Q (Stone, IAEA, INDC(NDS)-0833, 2021). A site's number counts its element's sites in the structure's order."], "caution": "Some of these results are doubtful; see the notes after them.", "values": {"sites": {"Ca": {"Vzz_1e21_V_per_m2": -0.03}, "Y1": {"Vzz_1e21_V_per_m2": 1.25, "asymmetry": 0.0}, "Y2": {"Vzz_1e21_V_per_m2": -0.86, "asymmetry": 0.0}, "Y3": {"Vzz_1e21_V_per_m2": 0.13, "asymmetry": 0.0}, "Pd": {"Vzz_1e21_V_per_m2": null}}}, "structure": {"cell": {"a": 4.953, "c": 6.986}, "sites": [["Ca", "1a", 0, 0, 0], ["Y", "1b", 0, 0, 0.5], ["Y", "1c", 0.5, 0.5, 0], ["Y", "1d", 0.5, 0.5, 0.5], ["Pd", "4i", 0, 0.5, 0.2598]], "relaxed_in": "r²SCAN", "starting_structure": "a calculated one from the Alexandria database"}, "ground_state": {"method": "r²SCAN", "program": "dft", "energy_above_hull_meV_per_atom": 22, "magnetic_order": "none"}, "notes_on_the_results": {"notes": ["In 10²¹ V/m², Vzz comes out as −0.33 (asymmetry 0.49) at Pd. That isn't given as a value, since it changes much with the k-points.", "At Ca, a coarser mesh of k-points changes the gradient by 69%.", "At Y1, Y2 and Y3, a coarser mesh of k-points may change the gradient by up to a quarter, or by 0.04 × 10²¹ V/m² where it is small.", "At Ca the asymmetry comes out as 0.00, with Vzz along c, and 43Ca's coupling and highest NQR line as 0.028 and 0.006 MHz. Only Vzz is given as a value, and it shows only that the gradient is near zero, since in a metal so small a one may be mostly the k-mesh's noise."]}, "run_times": {"this_property": ["r²SCAN single point with electric field gradients (8 atoms, 2,304 k-points): 12 s on 16 vCPUs (AMD EPYC).", "r²SCAN single point with electric field gradients (8 atoms, 1,134 k-points): 25 s on 4 vCPUs (AMD EPYC).", "Together these used 4.9 vCPU-minutes."]}}